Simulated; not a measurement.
{"formula": "Mn3O2F4", "space_group": "P2_1/c", "property": "plasma frequency and Fermi velocity", "method": {"name": "r²SCAN+U (U = 1.7 eV on Mn)", "program": "The DFT code and BoltzTraP2 26.3.1", "known_error": "In our tests on 28 metals, its plasma frequencies missed the measured ones by 13% in the median and were mostly too high, most of all in the magnets Fe and FeSn, at 1.7 and 2.6 times the measured."}, "notes": ["BoltzTraP2 interpolated the bands from 2006 irreducible k-points. The sums over the Fermi surface are at 300 K, without spin–orbit coupling. The plasma frequency is Drude's, unscreened. All electrons are taken to have one mean free path λ, which isn't calculated. Correlations that make electrons heavier are left out.", "These figures depend on the U, and this method can leave a real Mott insulator metallic.", "These are the figures of the magnetic order that is given, and can change much with that order.", "The remaining notes are on the crystal's structure and ground state.", "r²SCAN+U can choose the wrong magnetic order, or give one to a crystal that really has none."], "caution": "Some of these results are doubtful; see the notes after them.", "values": {"plasma_frequency_eV": 0.56, "rms_fermi_velocity_1e5_m_per_s": 1.69, "resistivity_times_mean_free_path_1e-16_ohm_m2": 286, "lowest_plasma_frequency_eV": 0.35, "highest_plasma_frequency_eV": 0.82, "resistivity_times_mean_free_path_along_best_axis_1e-16_ohm_m2": 134, "resistivity_times_mean_free_path_along_worst_axis_1e-16_ohm_m2": 730, "spin_polarisation_of_current_percent": 100}, "structure": {"cell": {"a": 4.712, "b": 4.585, "c": 10.596, "beta": 114.76}, "sites": [["Mn", "2a", 0, 0, 0], ["Mn", "4e", 0.3606, 0.0216, 0.3248], ["O", "4e", 0.361, 0.6737, 0.6677], ["F", "4e", 0.0546, 0.7353, 0.3359], ["F", "4e", 0.3066, 0.1979, 0.486]], "relaxed_in": "r²SCAN+U (U = 1.7 eV on Mn)", "starting_structure": "a calculated one from the Materials Project"}, "ground_state": {"method": "r²SCAN+U", "program": "dft", "energy_above_hull_meV_per_atom": 34, "magnetic_order": "ferromagnetic", "kind_of_order_is_decided_in_this_method": false}, "notes_on_the_results": {"notes": ["The plasma frequency is 0.82 eV at 31° from the normal to the bc plane, 0.40 along b and 0.35 at 12° from [10−1], with a root mean square of 0.56.", "The resistivity times λ is 134 × 10⁻¹⁶ Ω m² at 31° from the normal to the bc plane, 608 along b and 730 at 12° from [10−1], with a harmonic mean of 286.", "The mean plasma frequency is 0.56 eV for the majority spin and 0.00 eV for the minority spin, which add in squares. In these sums the two spins have 0.05 and 0.00 states per eV and atom. With one relaxation time, the current's spin polarisation is 100%, in favour of the majority spin.", "In this method it has few carriers, whose number rests on a slight overlap of the bands, so these figures are only rough.", "The remaining notes are on the crystal's structure and ground state.", "The crystal's relaxation began in space group P-1 with 18 atoms in the primitive cell, and ended within 0.03 Å of the higher symmetry of space group P2_1/c.", "The crystal comes out as a metal with its U, which suits insulators: a U favours moments, and an order of charges or orbitals that would open a gap can be missed."]}, "run_times": {"this_property": ["r²SCAN+U single point with band energies, 11 runs (18 atoms, 448 k-points, spin-polarised): from 40 s (bands at 280 k-points) to 74 s (bands at 501 k-points) on 16 vCPUs (AMD EPYC), summing to 10 min.", "BoltzTraP2, band interpolation and Boltzmann transport, 4 runs (18 atoms, 4 bands): from 2 s (111 irreducible k-points) to 15 s (2,006 irreducible k-points) on 4 vCPUs (AMD EPYC), summing to 24 s.", "Together these used 2.7 vCPU-hours."]}}